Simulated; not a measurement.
{"material": "Pnma LaLuO₃(001) on Fm-3m Ni(110)", "what": "A dielectric film's permittivity, and the inverse capacitance of its ideal interface, calculated in r²SCAN+rVV10", "check_against_measurements": "The interface capacitance from this method failed its check against measurements, so it is only an ideal, abrupt interface's and shouldn't be taken for a real device's. On six measured capacitors it did worse than guessing, being about 60 m²/F too low for two of amorphous Al₂O₃, for which sapphire stood in, and from 7 too low to 9 too high for the others. The permittivities were far better than guessing, but also missed the bars that were set beforehand: the static one through a few crystals with soft modes, and the electronic one narrowly.", "cell": {"method": "Both lattices are from r²SCAN+rVV10 in VASP, and the electrode is strained to fit the film. This is the pair's smallest fit, whose faces needn't be those that would grow. The learned potential PET-MAD, with D3's dispersion, relaxed 32 placings and chose the endings and how the two lie. The potential has no spin, so it held the electrode rigid, with stand-ins for any Fe or Co. r²SCAN+rVV10 in our DFT code then relaxed the stack to 0.01 eV/Å, within any symmetry that it nearly had, and with the electrode's last 3 Å held where that potential left it. In DFT the electrode started as a ferromagnet. It wasn't searched for unstable modes, and nothing tests whether the two would react.", "film": {"bulk_lattice_lengths_A": [5.956, 8.295, 5.778], "atoms": 90, "thickness_between_outer_atoms_A": 25.0, "plane_at_the_interface_before_relaxing": "3 O"}, "electrode": {"bulk_lattice_lengths_A": [3.469, 3.469, 3.469], "atoms": 48, "thickness_between_outer_atoms_A": 8.7, "plane_at_the_interface_before_relaxing": "6 Ni", "strain_in_the_plane": "−0.9% and −2.4%"}, "shortest_distance_across": "1.95 Å, from the electrode's Ni to the film's O"}, "definitions": "The permittivity is along the film's normal. For a film of thickness t, 1/C per area is t/(ε ε₀) plus this one interface's inverse capacitance, and a capacitor's other interface adds its own. t counts from where the film would begin if all its atoms had the density of its middle, and each Å by which that plane is moved into the film adds 11.29/ε m²/F. A negative value only means that the film acts thinner than t. The added oxide thickness is the same quantity in Å of SiO₂. The electrode's imperfect screening is included. A small part of that, the Fermi level's rise within its bands, was worked out from its levels outside the program. Here t counts from 0.87 Å above the electrode's highest atom. Our DFT code's own output counts t from the input's dielectric_boundary, midway between the two sides, and lacks that small part, so it prints another value.", "with_relaxed_ions": {"method": "r²SCAN+rVV10, on 5×3 k-points with 0.15 eV of Gaussian smearing. A charged sheet over the film draws in 3×10¹² electrons per cm², and the values come from a straight line through the potential's change in the film. The ions relax in its field, at 0 K, with the film free along its normal and in shear but clamped in its plane. Constant forces cancel those that the first relaxation left.", "program": "Our DFT code (PAW, 500 eV)", "known_error": "The permittivity was a median of 4% from measurements at room temperature, on 39 crystals, but four of the five measured above 30 came out 18 to 110% too high. The inverse capacitance failed its check, and in trials on about 40 stacks a thicker film, a tighter relaxation or an electrode's finer k-mesh moved it by up to 0.8 m²/F, but for one that then fell into another structure.", "moment_of_the_cell_bohr_magnetons": 36.1, "errors_from_the_lines_bend_and_any_leak_alone": {"permittivity": 0.2, "inverse_capacitance_m2_per_F": 0.03}, "static_permittivity": 29.4, "inverse_interface_capacitance_m2_per_F": 0.3, "added_oxide_thickness_A": 0.1}, "with_frozen_ions": {"method": "r²SCAN+rVV10, on 5×3 k-points with 0.15 eV of Gaussian smearing. A charged sheet over the film draws in 3×10¹² electrons per cm², and the values come from a straight line through the potential's change in the film. The ions are frozen.", "program": "Our DFT code (PAW, 500 eV)", "known_error": "The permittivity was 5% too high on average, against 36 measured crystals. This inverse capacitance wasn't compared with measurements. A k-mesh twice as fine moved it by up to 0.3 m²/F on ten electrodes. VASP repeated it within 0.5 on five of the six stacks that had a value in both codes.", "moment_of_the_cell_bohr_magnetons": 36.1, "errors_from_the_lines_bend_and_any_leak_alone": {"permittivity": 0.005, "inverse_capacitance_m2_per_F": 0.04}, "electronic_permittivity": 4.51, "inverse_interface_capacitance_m2_per_F": -0.9, "added_oxide_thickness_A": -0.3}, "bulk_crystal": {"method": "The dielectric response of the film's bulk crystal in r²SCAN+rVV10, along the film's normal, at 0 K and in a fixed cell", "program": "our DFT code", "known_error": "Against measurements, the electronic value was 5% too high on average (41 crystals). The static one was a median of 5% off (43), but up to 60% too high where a mode is soft, and over three times too high in rutile.", "warnings": ["Some of these results are doubtful; see the notes after them."], "pressure_at_this_lattice_GPa": 2.5, "static_permittivity": 27.9, "electronic_permittivity": 4.51, "notes_on_the_results": {"warnings": ["The static dielectric tensor may be off by 0.1% because a polar mode is soft. Rerun with .accuracy('high') and without any SCF tolerance, then compare the two tensors."]}}, "structure": {"about": "As relaxed above. The first 90 atoms are the film's.", "cell_in_the_plane_A": [[5.956, 0.0], [0.0, 8.295]], "symbols": "O O O La Lu Lu La O O O O O O La Lu Lu La O O O O O O La Lu Lu La O O O O O O La Lu Lu La O O O O O O La Lu Lu La O O O O O O La Lu Lu La O O O O O O La Lu Lu La O O O O O O La Lu Lu La O O O O O O La Lu Lu La O O O Ni Ni Ni Ni Ni Ni Ni Ni Ni Ni Ni Ni Ni Ni Ni Ni Ni Ni Ni Ni Ni Ni Ni Ni Ni Ni Ni Ni Ni Ni Ni Ni Ni Ni Ni Ni Ni Ni Ni Ni Ni Ni Ni Ni Ni Ni Ni Ni", "positions_A": "2.25 4.08 41.15; 2.25 0.11 41.15; -0.29 6.24 41.08; 3.23 2.09 40.42; 0.28 8.23 40.35; 0.28 4.25 40.35; 3.34 6.24 40.66; 5.71 2.09 40.21; 4.30 4.64 39.16; 4.30 7.84 39.16; 1.07 4.55 38.45; 1.07 7.93 38.45; 2.69 2.09 38.20; 5.66 6.24 37.50; 2.99 8.29 37.48; 2.99 4.18 37.48; 0.29 2.09 37.38; 3.26 6.24 36.75; 4.75 3.59 36.28; 4.75 0.59 36.28; 1.78 3.60 35.72; 1.78 0.58 35.72; 0.29 6.24 35.22; 3.27 2.09 34.64; 0.01 0.03 34.54; 0.01 4.15 34.54; 2.69 6.24 34.44; 5.67 2.09 33.81; 4.15 4.69 33.40; 4.15 7.79 33.40; 1.19 4.69 32.77; 1.19 7.79 32.77; 2.70 2.09 32.32; 5.68 6.24 31.71; 2.99 0.02 31.62; 2.99 4.16 31.62; 0.31 2.09 31.54; 3.28 6.24 30.93; 4.81 3.65 30.49; 4.81 0.53 30.49; 1.83 3.65 29.84; 1.83 0.53 29.84; 0.31 6.24 29.41; 3.28 2.09 28.78; 0.01 0.01 28.71; 0.01 4.17 28.71; 2.71 6.24 28.64; 5.68 2.09 28.02; 4.16 4.69 27.57; 4.16 7.79 27.57; 1.18 4.68 26.93; 1.18 7.79 26.93; 2.70 2.09 26.49; 5.68 6.24 25.87; 2.99 0.02 25.80; 2.99 4.17 25.79; 0.30 2.09 25.72; 3.28 6.24 25.09; 4.80 3.64 24.65; 4.80 0.55 24.66; 1.83 3.64 24.02; 1.82 0.55 24.02; 0.30 6.24 23.58; 3.29 2.09 22.96; 0.02 0.03 22.88; 0.02 4.16 22.88; 2.70 6.24 22.79; 5.68 2.09 22.17; 4.17 4.68 21.73; 4.16 7.80 21.75; 1.20 4.71 21.12; 1.19 7.78 21.12; 2.71 2.09 20.65; 5.69 6.25 20.05; 2.99 0.03 19.98; 2.98 4.15 19.97; 0.28 2.08 19.85; 3.28 6.24 19.33; 4.77 3.63 18.77; 4.83 0.45 18.83; 1.70 3.65 18.24; 1.72 0.53 18.22; 0.29 6.22 17.72; 3.20 2.12 17.13; 5.93 8.26 17.01; 5.92 4.17 17.00; 2.75 6.27 17.06; 5.65 2.07 16.36; 3.86 4.43 16.20; 3.85 8.22 16.22; 4.67 3.17 6.00; 4.67 1.10 7.25; 4.67 3.17 8.50; 2.69 3.87 9.74; 4.68 3.17 10.97; 2.68 3.87 12.24; 4.68 3.15 13.43; 2.68 3.92 14.71; 4.67 7.32 6.00; 4.67 5.25 7.25; 4.67 7.32 8.50; 2.69 8.02 9.74; 4.67 7.33 10.96; 2.68 8.03 12.22; 4.67 7.32 13.44; 2.66 8.05 14.68; 0.70 4.56 6.00; 0.70 2.48 7.25; 0.70 4.56 8.50; 4.68 5.25 9.74; 0.71 4.55 10.99; 4.68 5.25 12.22; 0.70 4.53 13.52; 4.66 5.25 14.62; 0.70 0.41 6.00; 0.70 6.63 7.25; 0.70 0.41 8.50; 4.67 1.10 9.75; 0.70 0.41 10.98; 4.67 1.10 12.24; 0.71 0.37 13.48; 4.68 1.09 14.72; 2.69 5.94 6.00; 2.69 3.87 7.25; 2.69 5.94 8.50; 0.70 6.63 9.74; 2.69 5.94 10.97; 0.70 6.62 12.20; 2.68 5.97 13.45; 0.71 6.61 14.63; 2.69 1.79 6.00; 2.69 8.01 7.25; 2.69 1.79 8.50; 0.70 2.48 9.74; 2.68 1.80 10.98; 0.71 2.48 12.25; 2.69 1.83 13.49; 0.72 2.43 14.72"}, "run_times": ["structure search with the learned potential PET-MAD and D3 (138 atoms): 361 s on 16 vCPUs (AMD EPYC).", "r²SCAN+rVV10 relaxation of the stack in our DFT code (138 atoms): 3,400 s on 32 vCPUs (AMD EPYC).", "r²SCAN+rVV10 gating of the stack with frozen ions in our DFT code (138 atoms): 3,496 s on 60 vCPUs (Intel Xeon).", "r²SCAN+rVV10 gating of the stack with relaxed ions in our DFT code (138 atoms): 8,494 s on 60 vCPUs (Intel Xeon).", "r²SCAN+rVV10 dielectric response of the bulk crystal in our DFT code (20 atoms): 229 s on 16 vCPUs (AMD EPYC)."]}